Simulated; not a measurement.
{"fragment": "cyclo[CH(Si)CHCHCHCH]", "formula": "SiC5H5", "face": "NiSi₂(111)", "about": "Part of a network of reactions for the thermal atomic layer deposition of NiSi2 on itself. The slab was cut from the crystal at rev-vdW-DF2's lattice (a = 5.437 Å), and is 10.9 Å thick, with its lowest 50% of atoms held and Si outermost. In rev-vdW-DF2 it had the lowest surface energy of 18 endings of 9 low-index faces that aren't polar, each in its smallest cell, at chemical potentials midway between those of the film's equilibria with its two neighbouring solids. In rev-vdW-DF2's tests of this slab with Cl, CO and an adatom, a finer k-mesh than the energies' moved an energy of adsorption by up to 0.02 eV (2.5%), a wider cell (where the site was the same) by 0.009 eV (1.1%), and more held layers by 0.01 eV (1.2%), where the percentages are of those energies' mean size.", "method": "Plane-wave PAW DFT. rev-vdW-DF2 made the structures and vibrations, from starts that learned potentials proposed, and r²SCAN+rVV10, optB88-vdW and RPBE are single points on those structures. optB88-vdW is close kin to rev-vdW-DF2, so their agreement shows little, and RPBE has no dispersion, so it binds large fragments too weakly. A star marks what is adsorbed. Each fragment is alone in its cell on a clean face, where a film that grows is crowded and rough. Energies are electronic, with no zero-point energy unless they say so. The slab is Ni36Si72, with its lowest 54 atoms held, in a cell of 1.15 nm² by 27.5 Å, with a dipole correction. Its k-mesh is 2×2 shifted for structures and 3×3 shifted for energies, which are extrapolated from a Gaussian smearing of 0.2 eV. Each energy had a search for lower electronic states. rev-vdW-DF2's also tested for a magnet, and the other methods have spin only where it found one. Free molecules and solids were relaxed in rev-vdW-DF2 too, in cells and meshes of their own, and each method has one cutoff for them and the slab. Atoms count as bonded within 1.22 times the sum of their covalent radii plus 0.1 Å, and hollows of different stacking aren't told apart. Wavenumbers are with the slab held still, so by the reduced mass the stretch of a bond to one of its atoms is too low, by up to about half where that atom is much the lighter.", "search": "The learned potential PET-MAD relaxed 112 starts, which were made by docking it at random sites. It then tried 96 changes to the lowest. Another learned potential relaxed 144 more starts. DFT relaxed 4 of the proposed structures.", "known_errors": ["Against 9 binding energies of H, O and small molecules on Ru, Rh and Ir, derived from measurements, the mean absolute error was 0.33 eV (29% of the mean size) in rev-vdW-DF2, 0.49 (43%) in r²SCAN+rVV10, 0.33 (29%) in optB88-vdW and 0.29 (25%) in RPBE. In rev-vdW-DF2, all of them were too strong. RPBE's error is mostly that of NH₃ and two alkanes, which it binds too weakly or not at all. In rev-vdW-DF2, 7 differences between them of over 0.2 eV (0.61 on average) were 25% off, and 100% had the right sign. So rev-vdW-DF2 missed our pass mark (0.2 eV and 25%, with differences under 50% off and 85% right in sign). Trends between faces are barely tested. No measured case had a halogen, a precursor or a large ligand, or was on Mo or a compound.", "A random 75 early fragments were searched again, about three times as hard and from another seed. In rev-vdW-DF2 that found a state over 0.1 eV lower (3% of a mean formation energy) in 6 of them, by at most 0.8 eV. The larger ones among them had had about 50 to 65 starts on PET-MAD, where later ones have 112."], "first_starts_that_became_something_else_on_PET-MAD": {"(Cp)* + Si*": 11, "[CH]1[CH][CH]2[Si][CH]2[CH]1*": 9, "[CH]1[CH]2[CH]3[CH]4[CH]1[Si]234*": 5, "[CH]1[CH][CH]2[CH]3[CH]1[Si]23*": 5, "others": 5}, "formation_energy_eV": {"reaction": "SiH4(g) + 5 CH4(g) → cyclo[CH(Si)CHCHCHCH]* + 9.5 H2(g)", "rev-vdW-DF2": 5.23, "r²SCAN+rVV10": 5.93, "optB88-vdW": 5.25, "RPBE": 6.85, "range": "1.62 eV, 28% of their mean size (0.70 eV without RPBE)", "signs": "agree"}, "in_rev-vdW-DF2": {"bonded": "Si to 1 Ni and 2 Si; C to 1 Si (×2)", "bonds_to_the_slab_Å": {"Si1–Si(s)": [2.34, 2.39], "Si1–Ni(s)": [2.38], "C8–Si(s)": [2.02], "C10–Si(s)": [1.96]}, "own_bonds_Å": {"Si1–C2": 1.97, "C2–C4": 1.5, "C4–C6": 1.35, "C6–C8": 1.49, "C2–C10": 1.55, "C8–C10": 1.59}, "bader_charge_e": -0.94, "bader_charges_e": {"Si1": 0.64, "C2": -0.56, "C4": -0.05, "C6": -0.04, "C8": -0.51, "C10": -0.57}, "work_function_eV": {"clean": 4.74, "with_it": 4.31}, "d_band_centre_of_the_bonded_atoms_when_clean_eV": -2.67, "largest_move_of_a_slab_atom_Å": 0.28, "poses_and_their_eV_above_it_on_the_structures_mesh": [["Si to 1 Ni and 2 Si; C to 1 Si (×2)", 0.0], ["Si to 1 Ni and 2 Si", 0.31], ["Si to 1 Ni and 2 Si", 0.33], ["Si to 1 Ni and 3 Si", 0.36]], "structure_Å": "Si1 0.00 0.00 1.44; C2 0.51 1.52 2.58; H3 -0.33 1.71 3.27; C4 1.77 1.10 3.27; H5 1.81 0.27 3.97; C6 2.84 1.81 2.85; H7 3.86 1.63 3.18; C8 2.49 2.85 1.84; H9 2.81 3.86 2.16; C10 0.91 2.79 1.79; H11 0.53 3.69 2.30; Ni(s) -0.06 0.62 -0.85; Si(s) -1.93 -0.57 0.15; Si(s) 1.80 -0.65 0.10; Si(s) 3.54 2.71 0.12; Si(s) 0.06 2.80 0.02"}, "run_times": ["a search for a fragment's poses with the learned potential PET-MAD (119 atoms): 925 s on 16 vCPUs (Intel Xeon).", "relaxations with a learned potential, and not DFT (119 atoms): 27 s on one shared H100.", "rev-vdW-DF2 relaxation of a slab, 5 runs (108 to 119 atoms): 33 to 393 s each on 16 vCPUs (AMD EPYC).", "rev-vdW-DF2 single point on a slab, with a search for lower electronic states, 3 runs (108 to 119 atoms): 26 to 572 s each on 16 vCPUs (AMD EPYC).", "r²SCAN+rVV10 single point on a slab, with a search for lower electronic states, 2 runs (108 to 119 atoms): 128 to 347 s each on 16 vCPUs (AMD EPYC).", "optB88-vdW single point on a slab, with a search for lower electronic states, 2 runs (108 to 119 atoms): 47 to 92 s each on 16 vCPUs (AMD EPYC).", "RPBE single point on a slab, with a search for lower electronic states, 2 runs (108 to 119 atoms): 45 to 58 s each on 16 vCPUs (AMD EPYC).", "rev-vdW-DF2 force constants of an adsorbate by finite differences in the DFT code, 2 runs (119 atoms): 736 to 1,018 s each on 16 vCPUs (AMD EPYC)."]}